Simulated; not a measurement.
{"formula": "Mg2Ir", "space_group": "I4/mcm", "property": "electric field gradients and quadrupole couplings", "method": {"name": "r²SCAN", "program": "dft", "known_error": "These runs use's own PAW data, which differ from the ground state's."}, "notes": ["The gradients are for atoms at rest. Vzz is the tensor's principal value of largest size. A coupling is the size of eQVzz/h, for the isotope's tabulated quadrupole moment Q (Stone, IAEA, INDC(NDS)-0833, 2021).", "Spin–orbit coupling is left out, which can move the gradients at and beside Ir. In our tests it moved some heavy elements' by next to nothing, and Bi's in Bi₂Se₃ by over half."], "caution": "Some of these results are doubtful; see the notes after them.", "structure": {"cell": {"a": 6.231, "c": 5.765}, "sites": [["Mg", "8h", 0.1954, 0.6954, 0], ["Ir", "4a", 0, 0, 0.25]], "relaxed_in": "r²SCAN", "starting_structure": "a calculated one from the Alexandria database"}, "values": {"sites": {"Mg": {"Vzz_1e21_V_per_m2": -3.45, "asymmetry": 0.83, "isotope": "25Mg", "quadrupole_coupling_size_MHz": 16.6, "highest_NQR_line_MHz": 4.51}, "Ir": {"Vzz_1e21_V_per_m2": -46.7, "asymmetry": 0.0, "Vzz_axis": "along c (towards a neighbouring Ir)", "isotope": "191Ir", "quadrupole_coupling_size_MHz": 921, "highest_NQR_line_MHz": 460}}}, "ground_state": {"method": "r²SCAN", "program": "dft", "energy_above_hull_meV_per_atom": 32, "magnetic_order": "none"}, "notes_on_the_results": {"notes": ["By Löwdin's projections in the DFT code, Ir's d orbitals hold 8.78 electrons, and dxy + dx²−y² − (dxz + dyz)/2 − dz² is +0.20, with z along the axis of Vzz. These counts move charge from anions to cations, so they compare only between sites with like neighbours, and to about 0.03 electron. A positive imbalance makes Vzz more positive, but uneven p orbitals, which aren't counted, often outweigh it.", "The gradient at Ir is less sure than the known error says.", "At Mg, a coarser mesh of k-points may change the gradient by up to a quarter, or by 0.04 × 10²¹ V/m² where it is small.", "Where the asymmetry is near 1, Vzz's sign and axis say little.", "The remaining notes are on the crystal's structure and ground state.", "Another structure of this formula, one built by analogy with a form of Mg₂Rh, in space group I4/mmm, lies 15 meV per atom below the crystal.", "Spin–orbit coupling takes the ground state's density of states at the Fermi level from 0.43 to 0.54 per eV per atom."]}, "run_times": {"this_property": ["r²SCAN single point with electric field gradients (6 atoms, 16×16×16 k-mesh): 55 s on 4 vCPUs (Intel Xeon).", "r²SCAN single point with electric field gradients on a coarser k-mesh as a check (6 atoms, 12×12×12 k-mesh): 20 s on 4 vCPUs (Intel Xeon).", "r²SCAN single point (6 atoms, 768 k-points): 21 s on 4 vCPUs (Intel Xeon).", "Together these used 6.4 vCPU-minutes."]}}